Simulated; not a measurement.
{"formula": "HfNiPt6", "space_group": "P4/mmm", "property": "relaxed structure and formation energy", "method": {"name": "r²SCAN", "program": "our DFT code", "known_error": "On magnetic metals in our tests, it missed measured formation enthalpies by 0.08 eV per atom and volumes by 2% on average. Its competing phases and elements may have used any of our builds. Put on one zero, their energies agreed within 0.13 meV per atom in nine of ten, but about one magnetic run in fifty ended in another state."}, "notes": ["A learned potential took the relaxation's first steps, and DFT finished it. No distortion of lower symmetry was looked for, except any that an order of spins or orbitals brings, so the crystal may be unstable against one.", "The values with spin–orbit coupling rest on a further run, with no atom moved and the spins started along c. All the others leave it out. In our tests on six compounds, our DFT code and VASP differed by 0.01 eV per atom on average in the coupling's effect on the formation energy.", "The hull is built from a list of measured and predicted phases of these elements, in the same method. Most of those were relaxed by a learned potential and then loosely by DFT, which in a few left the potential's cell as it was.", "In our tests the cohesive energies of 22 transition metals missed by 0.4 eV per atom on average, and a compound carries its elements' errors in proportion.", "The states at the Fermi level are averaged over about 0.1 eV.", "A label such as Pt1 counts that element's sites, in the structure's order.", "The formation energy is relative to hcp Hf, ferromagnetic fcc Ni and fcc Pt.", "Our list of phases has no other structure of this formula, so none was compared.", "A non-collinear magnetic order, of which none was calculated, may be lower.", "r²SCAN can give a metal moments that are too large, or that the real one lacks, and can choose the wrong order."], "structure": {"cell": {"a": 5.575, "c": 3.93}, "sites": [["Hf", "1a", 0, 0, 0], ["Ni", "1c", 0.5, 0.5, 0], ["Pt", "2f", 0, 0.5, 0], ["Pt", "4k", 0.2535, 0.2535, 0.5]], "relaxed_in": "r²SCAN", "before_relaxation": {"source": "a calculated one from the Alexandria database", "space_group": "P4/mmm", "cell": {"a": 5.622, "c": 3.937}, "sites": [["Hf", "1a", 0, 0, 0], ["Ni", "1c", 0.5, 0.5, 0], ["Pt", "2f", 0, 0.5, 0], ["Pt", "4k", 0.2541, 0.2541, 0.5]]}}, "values": {"formation_energy_eV_per_atom": -0.617, "energy_above_hull_meV_per_atom": 16, "cohesive_energy_eV_per_atom": 6.25, "band_gap_eV": 0.0, "states_at_fermi_level_per_eV_per_atom": 0.98, "unenhanced_sommerfeld_coefficient_mJ_per_K2_per_mol_of_atoms": 2.31, "density_g_per_cm3": 19.14, "volume_Å3_per_atom": 15.27, "magnetic_order": "antiferromagnetic", "kind_of_order_is_decided_in_this_method": true, "net_moment_μB_per_formula_unit": 0.0, "formation_energy_with_spin_orbit_eV_per_atom": -0.595, "band_gap_with_spin_orbit_eV": 0.0, "states_at_fermi_level_with_spin_orbit_per_eV_per_atom": 0.95, "dimensions_of_bonding": 3, "is_polar": false, "nearest_neighbours_Å": {"Pt–Pt": 2.75, "Ni–Pt": 2.76, "Hf–Pt": 2.79}, "neighbours": {"Hf": "12 Pt (4 at 2.79 and 8 at 2.80 Å) [cuboctahedron]", "Ni": "12 Pt (8 at 2.76 and 4 at 2.79 Å) [cuboctahedron]", "Pt1": "8 Pt at 2.78 Å, 2 Hf at 2.79 Å and 2 Ni at 2.79 Å [cuboctahedron]", "Pt2": "8 Pt (2 at 2.75, 4 at 2.78 and 2 at 2.83 Å), 2 Ni at 2.76 Å and 2 Hf at 2.80 Å [cuboctahedron]"}, "shortest_distances_of_other_pairs_Å": {"Hf–Hf": 3.93, "Ni–Ni": 3.93, "Hf–Ni": 3.94}, "lowest_mixture_of_other_formulas": [{"formula": "HfPt3", "space_group": "P6_3/mmc", "share_of_atoms": 0.4, "formation_energy_eV_per_atom": -1.15, "structure_is_from": "the Materials Project"}, {"formula": "NiPt2", "space_group": "I4/mmm", "share_of_atoms": 0.375, "formation_energy_eV_per_atom": -0.125, "structure_is_from": "Alexandria"}, {"formula": "HfPt8", "space_group": "I4/mmm", "share_of_atoms": 0.225, "formation_energy_eV_per_atom": -0.561, "structure_is_by_analogy": true}], "energy_above_that_mixture_meV_per_atom": 16}, "notes_on_the_results": {"notes": ["The relaxed crystal is itself among the listed phases, one from Alexandria."]}, "run_times": {"relaxation_and_ground_state": ["The learned potential PET-OMat, first guess at the structure, which DFT may not use (8 atoms): 12 s on 4 vCPUs (AMD EPYC).", "Our DFT code, r²SCAN single point, 9 runs: from 12 s (8 atoms, 350 k-points, light settings) to 80 s (16 atoms, 192 k-points, spin-polarised, light settings) on 4 vCPUs (AMD EPYC), summing to 6.3 min.", "Our DFT code, r²SCAN single point, 4 runs (16 atoms, spin-polarised): from 25 s (192 k-points, light settings) to 61 s (512 k-points) on 16 vCPUs (AMD EPYC), summing to 2.9 min.", "Our DFT code, r²SCAN relaxation, 4 runs (spin-polarised, 4 steps): from 13 s (8 atoms, 300 k-points) to 71 s (16 atoms, 512 k-points) on 16 vCPUs, summing to 2.7 min.", "Our DFT code, r²SCAN single point with band energies (16 atoms, 512 k-points, bands at 109 k-points, spin-polarised): 48 s on 16 vCPUs (AMD EPYC).", "Our DFT code, r²SCAN single point with density of states (16 atoms, 108 k-points, 864-point k-mesh for the density of states, spin-polarised): 33 s on 16 vCPUs (AMD EPYC).", "Our DFT code, r²SCAN+SOC single point with density of states (16 atoms, 108 k-points, 864-point k-mesh for the density of states): 1.8 min on 16 vCPUs (AMD EPYC).", "Together these used 2.8 vCPU-hours."]}}